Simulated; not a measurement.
{"material": "amorphous SiO₂/largely crystalline HfO₂ with an oxide layer of 75% Ca and 25% Sr", "family": "dipole layers between amorphous silica and largely crystalline hafnia", "design": {"dopant": "Sr", "codopant": "Ca", "share": 75}, "added_cations_1e14_per_cm2": {"Ca": 5.44, "Sr": 1.81}, "method": "Learned potentials made this structure. NEP89 quenched the two films, and PET-MAD relaxed them, and then, with every mass set to 25 u, melted the middle of the stack at 5000 K, held it at 3200 K for 4.5 ps, cooled it to 1400 K in 9 ps and then to 100 K, and relaxed it. r²SCAN at 500 eV (PAW, Γ point, dipole correction) then relaxed it for up to 12 steps, towards 0.12 eV/Å. Atoms tagged 0 stayed where the potentials put them, and those tagged 2 moved as one body. The undoped stacks' and crystalline oxides' values were calculated beforehand in the DFT code, with the same PAW files. A threshold shift is the vacuum step of a blank, which is the same stack with a layer of HfO₂, less this stack's.", "check_against_measurements": "This method missed its check: for six elements, differences between mean shifts were 0.32 V off, where 0.25 was allowed and predicting no change gives 0.44. That supports a large change's direction, and not its size. The other quantities are unchecked. No measured shift was compared for Ca. Measured with Sr alone, in other stacks: the most negative of five caps of unknown dose (Kirsch et al., Applied Physics Letters, 2008), whose shifts were 0.25 to 0.6 V in size (Sivasubramani et al., VLSI Symposium 2007).", "limits": "There is no silicon channel, gate metal or fixed charge, and the layer was put at the interface by hand. The potentials have no explicit long-range electrostatics. PET-MAD's energies favour large dipoles more than r²SCAN's do, so it probably exaggerates differences between layers. The slab's free faces can set its gap. The melt's height is fixed by an assumed volume for each oxide, which the added thickness mostly repeats.", "note": "This is one small glass. Its step scatters from glass to glass by 0.6 to 1.2 V, depending on the layer, so only the mean of many is a prediction. A state's shares are as the DFT code divides it among the atoms, and another division would give other shares.", "zero_of_the_shifts": "The blank only adds HfO₂ to HfO₂, which should shift nothing, yet its vacuum step lies 0.26 ± 0.05 V from that of the stack with no layer, for an unknown cause. So the zero of these shifts is unsure by about that much, and those from the blank were mostly more negative than the measured ones.", "threshold_shift_of_all_cells_V": {"mean": -0.994, "standard_error": 0.088, "cells": 128, "mean_from_the_stack_with_no_layer": -0.729}, "r2SCAN": {"vacuum_step_hafnia_less_silica_eV": -1.396, "slab_gap_eV": 3.944, "highest_filled_state_shares": {"O": 0.94, "Si": 0.03, "Hf": 0.01, "Ca": 0.02, "Sr": 0.01}, "lowest_empty_state_shares": {"O": 0.4, "Si": 0.0, "Hf": 0.6, "Ca": 0.0, "Sr": 0.0}, "threshold_shift_V": -0.221, "largest_force_left_eV_per_angstrom": 0.058, "dopants": {"Ca": {"effective_coordination_number": 4.74, "oxygen_bond_angstrom": 2.338, "share_of_its_oxygens_on_Si": 0.55, "share_of_its_oxygens_on_Hf": 0.59}, "Sr": {"effective_coordination_number": 5.46, "oxygen_bond_angstrom": 2.566, "share_of_its_oxygens_on_Si": 0.73, "share_of_its_oxygens_on_Hf": 0.55}}, "Si_O_Si_bridges": 40, "oxygens_on_one_Si": 17, "O_O_bonds": 0}, "structure_from_the_learned_potentials": {"cell_angstrom": [10.5, 10.5, 29.0], "elements": "O O O O Si O Si O O O O O Si O O Si Si Si O Si Si O O O Si O Si O O Si O O O Si O O O O O Si Si O O Si O O O O O Si Si O O O O O O Si Si O Si O O O Si Si O O Si O O Si O O Hf Hf O O O O O O O O O Hf Hf O Hf O Hf Hf Hf Hf O O Hf O Hf O O O O O O O O Hf Hf O Hf Hf Hf O O O Hf O O O O O O Hf O Hf O O O O O O Hf Hf O O O Hf O O O O Hf Hf Ca Ca Sr O O O Sr O O O O O Ca Ca Ca Ca", "tags": "1011000011011110101110010000111011011111000100010111010000001110010100101121121211222112121112222122121112122222112222212112111112122121111222121111111111111111", "positions_angstrom": [[4.14, 8.654, 9.978], [8.443, 6.073, 7.93], [6.159, 5.15, 12.476], [5.433, 10.107, 12.078], [9.724, 2.888, 8.411], [2.887, 0.908, 8.116], [4.263, 3.494, 7.083], [10.034, 6.24, 5.92], [5.639, 8.601, 15.959], [3.185, 4.501, 13.062], [4.219, 4.968, 6.416], [10.039, 6.564, 10.275], [3.541, 1.801, 9.378], [4.844, 6.014, 10.424], [4.544, 8.028, 13.39], [7.697, 0.242, 5.941], [10.407, 9.765, 12.57], [8.454, 5.959, 6.296], [9.65, 10.167, 13.928], [1.821, 5.403, 13.625], [8.135, 4.2, 17.216], [3.634, 6.554, 8.278], [2.22, 6.694, 6.114], [0.939, 8.815, 10.18], [1.938, 1.7, 7.029], [7.77, 4.581, 5.706], [6.352, 8.117, 6.2], [4.83, 7.526, 6.056], [7.618, 5.543, 10.284], [6.112, 0.443, 10.848], [9.549, 10.429, 11.308], [3.028, 2.708, 6.327], [8.912, 8.786, 9.04], [9.022, 5.664, 9.405], [8.655, 2.882, 7.224], [9.222, 1.914, 9.599], [7.586, 2.701, 16.725], [4.651, 5.659, 15.476], [7.298, 1.43, 11.375], [8.976, 1.451, 11.141], [7.491, 9.409, 8.584], [9.236, 10.458, 5.497], [0.541, 7.594, 8.015], [7.006, 9.292, 15.406], [6.641, 9.567, 5.468], [3.904, 3.24, 8.676], [10.012, 4.357, 9.046], [6.77, 9.866, 9.901], [6.643, 8.289, 7.783], [3.779, 7.162, 9.774], [6.341, 6.084, 11.165], [6.536, 7.627, 11.622], [7.672, 0.173, 7.575], [0.154, 8.125, 12.392], [0.144, 10.117, 7.782], [0.609, 8.67, 5.613], [5.844, 3.1, 6.912], [0.024, 8.908, 8.863], [0.727, 7.261, 6.414], [7.322, 1.73, 5.389], [0.772, 7.181, 11.175], [1.42, 10.373, 12.696], [2.33, 6.765, 10.494], [1.306, 0.767, 5.857], [0.179, 10.134, 6.152], [5.895, 8.641, 12.721], [0.671, 2.4, 7.83], [1.083, 5.781, 12.21], [3.73, 6.478, 6.681], [7.495, 7.1, 5.654], [4.883, 1.134, 10.018], [7.357, 3.101, 6.295], [6.862, 0.413, 15.507], [5.057, 8.995, 19.841], [7.344, 7.15, 23.183], [0.63, 3.895, 19.349], [7.124, 4.752, 18.354], [8.492, 1.9, 23.611], [0.132, 1.863, 19.766], [8.818, 3.652, 21.798], [7.575, 7.366, 18.826], [2.236, 8.743, 19.302], [3.241, 5.397, 23.609], [0.844, 3.648, 21.605], [0.805, 8.9, 23.564], [0.954, 10.419, 19.443], [5.789, 7.108, 19.386], [8.493, 8.898, 23.611], [5.966, 3.502, 19.449], [6.092, 3.652, 21.599], [5.619, 1.888, 16.277], [2.238, 1.913, 16.755], [4.015, 7.594, 15.264], [7.344, 3.65, 23.185], [3.247, 8.904, 23.608], [6.051, 8.902, 23.552], [4.683, 8.902, 22.078], [7.813, 10.118, 18.735], [9.935, 8.901, 22.089], [3.246, 1.901, 23.607], [7.336, 2.062, 19.526], [3.563, 3.65, 21.79], [8.505, 5.076, 15.953], [4.943, 3.184, 17.703], [0.056, 7.266, 17.713], [3.568, 7.151, 21.798], [9.619, 3.81, 17.942], [4.683, 1.902, 22.078], [7.347, 0.149, 23.184], [0.802, 1.902, 23.566], [9.935, 1.902, 22.09], [2.097, 3.649, 23.188], [6.182, 0.378, 19.514], [10.363, 10.2, 17.797], [8.816, 7.154, 21.793], [6.047, 5.401, 23.555], [2.097, 7.15, 23.189], [6.094, 7.149, 21.597], [0.846, 7.153, 21.604], [4.959, 5.326, 19.913], [3.567, 0.153, 21.791], [6.001, 2.942, 14.527], [5.142, 0.304, 17.732], [2.102, 0.15, 23.19], [2.228, 6.641, 14.596], [3.742, 9.292, 17.974], [3.73, 1.968, 15.511], [2.469, 0.55, 18.216], [4.804, 1.871, 20.044], [0.799, 5.405, 23.556], [2.058, 5.451, 19.273], [8.489, 5.403, 23.608], [4.68, 5.4, 22.08], [5.052, 4.508, 13.946], [6.051, 1.903, 23.552], [4.38, 7.292, 17.898], [10.117, 5.492, 20.016], [8.927, 8.578, 18.091], [2.831, 8.95, 16.227], [8.82, 0.15, 21.799], [0.845, 0.15, 21.609], [6.094, 0.15, 21.598], [0.97, 7.077, 19.489], [9.931, 5.404, 22.084], [2.84, 9.984, 11.088], [0.125, 5.377, 16.247], [1.38, 2.194, 13.271], [9.63, 2.384, 12.255], [2.581, 2.103, 10.628], [8.359, 8.801, 16.175], [8.408, 1.954, 14.313], [1.766, 3.63, 17.589], [0.781, 1.418, 15.62], [0.973, 4.331, 14.455], [7.044, 8.898, 13.815], [10.154, 8.819, 19.972], [0.489, 9.632, 15.613], [8.97, 1.5, 18.103], [2.72, 4.498, 10.736], [3.692, 5.066, 17.732]]}, "structure_after_r2SCAN": {"cell_angstrom": [10.5, 10.5, 29.0], "elements": "O O O O Si O Si O O O O O Si O O Si Si Si O Si Si O O O Si O Si O O Si O O O Si O O O O O Si Si O O Si O O O O O Si Si O O O O O O Si Si O Si O O O Si Si O O Si O O Si O O Hf Hf O O O O O O O O O Hf Hf O Hf O Hf Hf Hf Hf O O Hf O Hf O O O O O O O O Hf Hf O Hf Hf Hf O O O Hf O O O O O O Hf O Hf O O O O O O Hf Hf O O O Hf O O O O Hf Hf Ca Ca Sr O O O Sr O O O O O Ca Ca Ca Ca", "tags": "1011000011011110101110010000111011011111000100010111010000001110010100101121121211222112121112222122121112122222112222212112111112122121111222121111111111111111", "positions_angstrom": [[4.08, 8.605, 10.032], [8.443, 6.073, 7.93], [6.112, 5.082, 12.432], [5.331, 10.066, 12.031], [9.724, 2.888, 8.411], [2.887, 0.908, 8.116], [4.263, 3.494, 7.083], [10.034, 6.24, 5.92], [5.48, 8.447, 15.85], [3.012, 4.47, 13.006], [4.219, 4.968, 6.416], [9.963, 6.584, 10.245], [3.538, 1.795, 9.371], [4.765, 5.939, 10.411], [4.398, 7.946, 13.306], [7.697, 0.242, 5.941], [10.317, 9.745, 12.499], [8.454, 5.959, 6.296], [9.47, 10.15, 13.799], [1.652, 5.368, 13.575], [7.652, 4.108, 17.034], [3.634, 6.554, 8.278], [2.22, 6.694, 6.114], [0.926, 8.795, 10.186], [1.938, 1.7, 7.029], [7.77, 4.581, 5.706], [6.352, 8.117, 6.2], [4.83, 7.526, 6.056], [7.562, 5.482, 10.245], [6.072, 0.41, 10.842], [9.527, 10.42, 11.202], [3.028, 2.708, 6.327], [8.91, 8.785, 9.024], [8.981, 5.642, 9.401], [8.655, 2.882, 7.224], [9.166, 1.937, 9.588], [7.118, 2.613, 16.549], [4.416, 5.58, 15.387], [7.262, 1.377, 11.412], [8.941, 1.436, 11.116], [7.491, 9.409, 8.584], [9.236, 10.458, 5.497], [0.541, 7.594, 8.015], [6.789, 9.203, 15.28], [6.641, 9.567, 5.468], [3.904, 3.24, 8.676], [10.012, 4.357, 9.046], [6.752, 9.849, 9.897], [6.643, 8.289, 7.783], [3.722, 7.115, 9.79], [6.272, 6.012, 11.119], [6.431, 7.567, 11.537], [7.672, 0.173, 7.575], [0.064, 8.105, 12.362], [0.144, 10.117, 7.782], [0.609, 8.67, 5.613], [5.844, 3.1, 6.912], [0.024, 8.908, 8.863], [0.727, 7.261, 6.414], [7.322, 1.73, 5.389], [0.704, 7.168, 11.148], [1.322, 10.346, 12.669], [2.257, 6.718, 10.471], [1.306, 0.767, 5.857], [0.179, 10.134, 6.152], [5.743, 8.557, 12.626], [0.671, 2.4, 7.83], [0.945, 5.75, 12.152], [3.73, 6.478, 6.681], [7.495, 7.1, 5.654], [4.889, 1.146, 9.998], [7.357, 3.101, 6.295], [6.559, 0.313, 15.396], [4.607, 8.859, 19.672], [6.852, 7.021, 23.012], [0.147, 3.774, 19.172], [6.613, 4.648, 18.157], [8.0, 1.772, 23.44], [-0.363, 1.748, 19.598], [8.326, 3.523, 21.627], [7.132, 7.249, 18.664], [1.762, 8.606, 19.179], [2.75, 5.268, 23.438], [0.352, 3.519, 21.434], [0.313, 8.771, 23.393], [0.488, 10.306, 19.31], [5.346, 6.97, 19.202], [8.001, 8.77, 23.44], [5.463, 3.377, 19.261], [5.601, 3.524, 21.428], [5.201, 1.742, 16.087], [1.942, 1.802, 16.717], [3.814, 7.534, 15.21], [6.852, 3.522, 23.014], [2.756, 8.775, 23.436], [5.56, 8.773, 23.381], [4.192, 8.774, 21.907], [7.366, 10.004, 18.545], [9.444, 8.772, 21.918], [2.755, 1.772, 23.436], [6.856, 1.954, 19.306], [3.071, 3.522, 21.619], [8.012, 4.979, 15.758], [4.428, 3.037, 17.502], [-0.368, 7.139, 17.548], [3.076, 7.022, 21.627], [9.14, 3.727, 17.75], [4.191, 1.774, 21.907], [6.855, 0.02, 23.013], [0.311, 1.773, 23.395], [9.443, 1.773, 21.919], [1.605, 3.52, 23.017], [5.744, 0.257, 19.345], [9.942, 10.088, 17.67], [8.324, 7.025, 21.622], [5.555, 5.273, 23.384], [1.605, 7.022, 23.018], [5.602, 7.02, 21.426], [0.354, 7.025, 21.433], [4.473, 5.204, 19.726], [3.075, 0.024, 21.62], [5.592, 2.796, 14.341], [4.702, 0.187, 17.572], [1.61, 0.021, 23.019], [2.038, 6.624, 14.513], [3.283, 9.197, 17.905], [3.316, 1.761, 15.317], [2.056, 0.44, 18.186], [4.336, 1.744, 19.866], [0.307, 5.276, 23.385], [1.601, 5.338, 19.122], [7.998, 5.274, 23.437], [4.189, 5.271, 21.909], [4.886, 4.499, 13.838], [5.559, 1.775, 23.38], [3.964, 7.202, 17.68], [9.642, 5.369, 19.841], [8.51, 8.458, 17.974], [2.557, 8.916, 16.085], [8.328, 0.022, 21.628], [0.354, 0.021, 21.438], [5.603, 0.021, 21.427], [0.513, 6.939, 19.339], [9.439, 5.275, 21.913], [2.813, 9.979, 11.127], [-0.361, 5.302, 16.063], [1.298, 2.116, 13.379], [9.566, 2.35, 12.255], [2.564, 2.069, 10.61], [8.159, 8.742, 16.019], [8.05, 1.868, 14.116], [1.334, 3.506, 17.476], [0.462, 1.322, 15.637], [0.78, 4.317, 14.407], [6.903, 8.822, 13.704], [9.672, 8.687, 19.812], [0.156, 9.507, 15.542], [8.519, 1.379, 17.882], [2.522, 4.446, 10.688], [3.212, 4.977, 17.526]]}, "run_times": ["melt and quench of 2 cells with the learned potential PET-MAD, 64 runs (160 atoms): 1,913 to 5,039 s each on 4 vCPUs (AMD EPYC, Intel Xeon).", "r²SCAN relaxation, 128 runs (160 atoms): 140 to 830 s each on 16 vCPUs (AMD EPYC, Intel Xeon).", "HSE06 single point, 4 runs (160 atoms): 437 to 638 s each on 16 vCPUs (AMD EPYC)."]}